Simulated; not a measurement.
{"formula": "RuRhIn2", "space_group": "Fm-3m", "property": "optical response and colour of a metal", "method": {"name": "r²SCAN", "program": "dft", "known_error": "In our tests on 21 metals, its reflectance near 633 nm missed the measured one by 4 percentage points in the median, but by 19 to 28 in copper, TiN and AuAl₂, and in an earlier test by 38 in VN."}, "notes": ["The spectrum is that of independent particles, without local fields or spin–orbit coupling. The free electrons' damping isn't calculated, but taken as 0.1 eV. The transitions between bands are smeared by 0.1 eV, and their lifetimes, which would smooth peaks and dips, are left out.", "A reflectance is a flat surface's at normal incidence, and the colour is that of its mirror reflection in daylight. They and ε are means over polarisations. The film is free-standing and has that mean ε, and the sunlight is AM1.5G. The sphere is far smaller than the wavelength, and a value for a range is a mean over photon energy. The dip is the lowest clear local minimum from 390 to 750 nm, and its place is only rough.", "The lowest plasmon is taken as the first energy at which ε₁ rises through zero with an ε₂ under 2, or under 5 if that zero is sharp. The strongest peak of energy loss can lie far higher. Over 8 eV ε₁ often grazes zero, so the plasmon can be many eV wide, and another zero could have counted. Its energy hasn't been tested against measurement."], "structure": {"cell": {"a": 6.4}, "sites": [["Ru", "4a", 0, 0, 0], ["Rh", "4b", 0.5, 0.5, 0.5], ["In", "8c", 0.25, 0.25, 0.25]], "relaxed_in": "r²SCAN", "starting_structure": "a calculated one from the Alexandria database"}, "values": {"unscreened_plasma_energy_of_free_electrons_eV": 5.38, "lowest_plasmon_eV": 12.63, "interband_onset_eV": null, "reflectance_percent": {"450 nm": 43, "550 nm": 49, "633 nm": 52, "650 nm": 49}, "permittivity_at_633_nm": {"ε1": 3.3, "ε2": 20}, "dip_in_reflectance": {"wavelength_nm": 490, "reflectance_percent": 40}, "interband_ε2": {"0.5 eV": 16, "0.75 eV": 14, "1 eV": 13, "1.25 eV": 15, "1.5 eV": 16, "2 eV": 21, "3 eV": 13, "5 eV": 5.1}, "colour_CIELAB": {"L*": 76, "a*": 5, "b*": 7, "C*": 9}, "sunlight_absorbed_by_an_opaque_piece_percent": 46, "daylight_through_a_10_nm_film_percent": 32, "absorption_of_a_small_sphere_in_water_um2_per_um3": {"400 to 700 nm": 17, "700 to 1350 nm": 8.1}, "mean_interband_ε2_from_800_to_2500_nm": 14}, "ground_state": {"method": "r²SCAN", "program": "dft", "energy_above_hull_meV_per_atom": 59, "magnetic_order": "none"}, "notes_on_the_results": {"notes": ["The mean ε₁ first rises through zero at 1.32 eV, but with an ε₂ of 17 that is too damped to count as a plasmon. The lowest zero that is sharp, or has little loss, is the plasmon at 12.63 eV.", "Up to 8 eV, the mean ε₂ of the transitions between bands has local peaks of 21 at 2.0 eV, 13 at 2.9 eV, 11 at 5.5 eV and 13 at 7.0 eV. It is already over 1 at 0.3 eV, the lowest energy that is looked at, so no onset is given. A clear window, in which it stays under 1 just above the plasmon, is looked for only where the plasmon lies under 5 eV.", "Between 0.5 and 5 eV, a small sphere of it in water absorbs with its most prominent peak at 3.99 eV, where its cross-section for each volume is 51 μm² per μm³ and ε is 0.27 + 6.0i. The sphere's plasmon needs ε₁ near −3.5 and a small ε₂."]}, "run_times": {"this_property": ["r²SCAN single point with independent-particle optics (4 atoms, 1,024 k-points, 61 bands, k·p interpolation between the k-points): 22 s on 4 vCPUs (AMD EPYC)."]}}